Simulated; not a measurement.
{"formula": "Li4CdSn2S7", "space_group": "Cc", "property": "Mössbauer parameters", "of": {"nucleus": "119Sn"}, "method": {"name": "r²SCAN", "program": "dft", "known_error": "In our tests its isomer shifts missed 27 measured ones by 0.12 mm/s on average, and its splittings were typically a quarter off, and too large for tin(II)."}, "notes": ["The parameters are for atoms at rest. Velocities are for the γ ray of 23.87 keV. The splitting has the sign of eQVzz, for the excited level's tabulated quadrupole moment Q of −132 mb (Stone, IAEA, INDC(NDS)-0833, 2021). A site's number counts its element's sites in the structure's order.", "The isomer shift is against CaSnO₃ or SnO₂, from the density at the nucleus by a straight line that is fitted to the measured shifts of 27 sites. How well it ranks similar crystals hasn't been tested.", "Spin–orbit coupling is left out, which can move the gradients at and beside Sn. In our tests it moved some heavy elements' by next to nothing, and Bi's in Bi₂Se₃ by over half.", "The remaining notes are on the crystal's structure and ground state.", "The gap in r²SCAN is typically 20 to 30% too narrow, by our tests."], "values": {"sites": {"Sn1": {"isomer_shift_mm_per_s": 1.3, "quadrupole_splitting_mm_per_s": -0.91, "Vzz_1e21_V_per_m2": 9.97, "asymmetry": 0.77, "Vzz_axis": "towards a neighbouring S"}, "Sn2": {"isomer_shift_mm_per_s": 1.29, "quadrupole_splitting_mm_per_s": -0.84, "Vzz_1e21_V_per_m2": 9.6, "asymmetry": 0.59, "Vzz_axis": "towards a neighbouring S"}}, "mean_isomer_shift_mm_per_s": 1.3}, "structure": {"cell": {"a": 17.572, "b": 6.957, "c": 10.38, "beta": 93.8}, "sites": [["Li", "4a", 0, 0.1595, 0], ["Li", "4a", 0.0677, 0.3175, 0.3545], ["Li", "4a", 0.2106, 0.3287, 0.07], ["Li", "4a", 0.3565, 0.3301, 0.7791], ["Cd", "4a", 0.2831, 0.1538, 0.4203], ["Sn", "4a", 0.1416, 0.1594, 0.701], ["Sn", "4a", 0.4269, 0.173, 0.1308], ["S", "4a", 0.0356, 0.3339, 0.7957], ["S", "4a", 0.1062, 0.1631, 0.1608], ["S", "4a", 0.1744, 0.3399, 0.5159], ["S", "4a", 0.2439, 0.1901, 0.8658], ["S", "4a", 0.3232, 0.3361, 0.2227], ["S", "4a", 0.3962, 0.1575, 0.5885], ["S", "4a", 0.461, 0.3361, 0.9443]], "relaxed_in": "r²SCAN", "starting_structure": "a calculated one from the Open Quantum Materials Database"}, "ground_state": {"method": "r²SCAN", "program": "dft", "energy_above_hull_meV_per_atom": 0, "magnetic_order": "none"}, "notes_on_the_results": {"notes": ["By Löwdin's projections, Sn1's valence shell holds 1.15 s and 1.95 p electrons, of which the p orbital along the axis of Vzz holds 0.63 electrons, and the two across it 0.66 each on average; Sn2's valence shell holds 1.15 s and 1.96 p electrons, of which the p orbital along the axis of Vzz holds 0.64 electrons, and the two across it 0.66 each on average. These counts move charge from anions to cations, so they compare only between sites with like neighbours, and to about 0.03 electron. In our tests an imbalance of under 0.2 electron followed the gradient poorly. In a few test crystals an s electron was worth about +3.6 mm/s of shift, and a p electron −0.4."]}, "run_times": {"this_property": ["r²SCAN single point with electric field gradients (28 atoms, 72 k-points): 33 s on 16 vCPUs (Intel Xeon).", "r²SCAN single point (28 atoms, 72 k-points): 34 s on 16 vCPUs (Intel Xeon).", "Together these used 18 vCPU-minutes."]}}